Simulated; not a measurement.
{"material": "amorphous La₇₂Si₂₈ oxide", "family": "amorphous high-κ oxides", "design": {"base": "La", "second": "Si", "second_percent": 28, "third": null, "third_percent": 0, "fourth": null, "fourth_percent": 0, "nitrogen": 0}, "nominal_atomic_percent": {"La": 27.27, "O": 62.12, "Si": 10.61}, "method": "One cell of this glass, which learned potentials quenched from the melt and DFT then relaxed. One cell's values scatter about the glass's. Springs kept the hot anions from pairing. So fast a quench leaves more disorder than a real glass has, and the composition may really crystallise or unmix. VASP then calculated the cells in r²SCAN+rVV10 at one k-point, without spin. A cell counts as relaxed if no force is over 0.15 eV/Å. A learned potential proposes how the ions follow a strain or a field, and directions in which it slides are pinned. That can leave one cell's modulus a fifth too high. The moduli are Voigt's averages, an upper bound. Neighbours are counted within 1.32 times the cation's usual distance to its three nearest anions, and their means are over the cations. The mean bond length averages each kind of bond's median. The formation energy is from the elements' crystals and molecules, whose runs had their own cutoff and k-meshes, with no correction. The electrons' responses are plain r²SCAN's. The spectrum is of independent electrons on a finer mesh, with the empty bands raised by HSE06's shift. Tauc's line is fitted where α is 30,000 to 200,000 per cm, and no gap is given where it ends well below the cells' lowest transitions. The index is at 633 nm, from ε∞ in a finite field, with that spectrum's dispersion.", "check_against_measurements": {"summary": "Against measurements on dense films and bulk glasses of oxides and oxynitrides, this method's mean error, and its root-mean-square error in a change, were: density 1% low and 5% (45 cases); Young's modulus 18% low and 21% (29 cases); index 1% high and 3% (34 cases); dielectric constant κ 3% low and 37% (76 cases); Tauc gap 13% low and 23% (31 cases, and 1 with no value). Over amorphous materials of all sorts, they were 1% high and 2% for 50 bond lengths, and 1% high and 13% for 53 coordination numbers. No formation energy or thermal conductivity was compared.", "properties": {"density": {"bar": "met", "least_change_taken_as_resolved": "12%"}, "Young's modulus": {"bar": "missed, with an error in a change of 21% (23% among films), against a bar of 11% and 64% for predicting no change", "least_change_taken_as_resolved": "26%"}, "refractive index": {"bar": "missed, with an error in a change of 4.1% among films, against a bar of 3.5% and 19% for predicting no change", "least_change_taken_as_resolved": "7%"}, "dielectric constant κ": {"bar": "missed, with an error in a change of 37% (45% among films), against a bar of 15% and 90% for predicting no change", "least_change_taken_as_resolved": "57%"}, "Tauc gap": {"bar": "missed, with an error in a change of 23%, against a bar of 9% and 39% for predicting no change", "least_change_taken_as_resolved": "26%"}, "mean bond length": {"bar": "missed, with an error in a change of 2.7% among films, against a bar of 2% and 22% for predicting no change", "least_change_taken_as_resolved": "4%"}, "mean coordination number": {"bar": "missed, with an error in a change of 13% (15% among films), against a bar of 10% and 69% for predicting no change", "least_change_taken_as_resolved": "17%"}}}, "known_limit": "In the comparison with measurements, five of nine films with much La or Zr had a calculated κ of 1.6 to 1.8 times the measured one, though two of LaLuO₃ had a third too little. So a rise in κ that comes from adding either may not be real.", "atoms_in_the_cell": {"La": 28, "O": 64, "Si": 11}, "density_g_per_cm3": 5.515, "youngs_modulus_gpa": 73.634, "mean_coordination": 6.282, "mean_bond_length_angstrom": 2.368, "formation_energy_ev_per_atom": -3.575, "static_dielectric_constant": 20.289, "refractive_index": 1.945, "tauc_gap_ev": 5.588, "bulk_modulus_gpa": 83.421, "shear_modulus_gpa": 27.213, "electronic_dielectric_constant": 3.686, "hse06_gap_between_levels_at_gamma_ev": 4.73, "failures": [], "structure_from_the_learned_potential": {"cubic_cell_side_angstrom": 11.655, "positions_angstrom": {"La": [[7.329, 6.802, 9.115], [6.735, 5.694, 1.639], [7.23, 2.788, 9.845], [9.677, 1.041, 11.579], [9.841, 5.2, 11.078], [0.404, 9.022, 5.804], [1.043, 2.954, 1.83], [10.878, 7.69, 2.412], [5.806, 0.939, 6.734], [9.454, 0.559, 7.73], [3.578, 3.422, 4.607], [8.821, 10.593, 4.345], [10.229, 9.166, 10.437], [2.314, 6.008, 7.873], [2.011, 6.017, 11.549], [3.392, 9.619, 8.319], [4.907, 8.781, 2.033], [1.938, 9.654, 0.329], [0.056, 5.064, 4.994], [0.069, 3.402, 8.525], [11.407, 1.533, 4.781], [6.486, 11.073, 10.509], [4.647, 7.432, 5.334], [3.63, 2.569, 9.849], [3.145, 11.432, 3.765], [8.236, 3.328, 5.56], [8.254, 7.047, 5.368], [6.613, 1.492, 2.569]], "O": [[3.463, 10.576, 1.672], [11.163, 8.554, 8.332], [5.567, 10.414, 7.977], [0.971, 0.703, 2.706], [5.045, 7.533, 9.109], [10.137, 0.177, 2.767], [7.717, 9.31, 8.957], [9.775, 3.122, 9.86], [11.542, 11.008, 0.65], [6.886, 5.353, 6.969], [2.91, 3.96, 0.643], [9.239, 6.801, 7.644], [9.121, 7.272, 10.512], [2.807, 8.047, 6.82], [4.206, 5.313, 6.572], [2.713, 7.78, 10.134], [6.859, 10.503, 2.209], [1.346, 4.232, 6.751], [0.135, 6.747, 6.712], [2.618, 7.632, 1.884], [0.404, 9.82, 2.954], [4.224, 9.326, 4.167], [9.045, 9.055, 2.401], [7.912, 3.609, 2.673], [4.567, 6.686, 0.056], [1.18, 1.74, 10.273], [10.417, 3.388, 3.56], [4.959, 2.465, 0.178], [9.45, 5.55, 1.965], [5.277, 3.983, 8.644], [10.04, 8.431, 4.828], [10.196, 3.248, 1.046], [1.053, 5.59, 2.151], [3.209, 5.867, 3.898], [5.131, 3.989, 2.363], [3.361, 2.138, 2.376], [5.624, 3.273, 6.021], [2.106, 4.509, 9.674], [2.06, 1.444, 5.503], [10.378, 2.592, 6.587], [8.31, 0.543, 9.708], [5.563, 1.206, 9.452], [7.565, 5.004, 10.966], [7.902, 1.186, 4.508], [11.335, 5.878, 9.101], [4.867, 1.082, 4.496], [2.228, 10.731, 6.486], [1.845, 10.811, 9.789], [6.349, 6.931, 3.64], [9.432, 5.243, 5.138], [6.64, 8.309, 6.71], [10.932, 11.574, 9.631], [0.996, 7.272, 4.059], [1.375, 3.405, 3.933], [7.684, 2.106, 7.501], [3.475, 1.093, 7.747], [0.142, 7.909, 0.243], [7.742, 10.755, 6.649], [0.866, 0.877, 7.869], [10.651, 11.172, 5.726], [7.529, 1.376, 0.467], [4.544, 9.322, 11.03], [8.504, 10.254, 0.108], [7.002, 8.174, 0.949]], "Si": [[5.515, 4.492, 7.118], [0.82, 0.366, 9.491], [6.957, 9.649, 7.563], [9.473, 3.934, 2.361], [7.865, 9.48, 1.388], [4.141, 3.164, 1.371], [2.074, 6.593, 3.018], [2.198, 0.648, 6.887], [11.547, 11.196, 2.27], [4.351, 7.775, 10.538], [10.8, 6.989, 8.002]]}}, "structure_relaxed_by_dft": {"cubic_cell_side_angstrom": 11.629, "positions_angstrom": {"La": [[7.312, 6.79, 9.079], [6.692, 5.674, 1.603], [7.212, 2.775, 9.834], [9.661, 1.02, 11.562], [9.82, 5.199, 11.047], [0.39, 9.008, 5.78], [1.029, 2.948, 1.813], [10.847, 7.654, 2.417], [5.794, 0.94, 6.724], [9.437, 0.553, 7.709], [3.573, 3.407, 4.609], [8.788, 10.576, 4.331], [10.239, 9.152, 10.409], [2.306, 5.989, 7.857], [1.998, 6.0, 11.521], [3.379, 9.6, 8.312], [4.915, 8.76, 2.038], [1.948, 9.624, 0.353], [0.061, 5.047, 4.982], [0.068, 3.379, 8.508], [11.37, 1.525, 4.75], [6.472, 11.039, 10.512], [4.626, 7.414, 5.321], [3.622, 2.564, 9.849], [3.137, 11.409, 3.762], [8.227, 3.324, 5.548], [8.224, 7.038, 5.345], [6.591, 1.494, 2.562]], "O": [[3.469, 10.558, 1.675], [11.134, 8.547, 8.298], [5.532, 10.392, 7.945], [0.973, 0.698, 2.692], [5.041, 7.526, 9.082], [10.103, 0.182, 2.736], [7.688, 9.288, 8.941], [9.76, 3.122, 9.83], [11.522, 10.956, 0.636], [6.886, 5.347, 6.96], [2.901, 3.956, 0.657], [9.222, 6.765, 7.614], [9.121, 7.258, 10.453], [2.811, 8.03, 6.814], [4.2, 5.3, 6.55], [2.708, 7.761, 10.119], [6.843, 10.493, 2.182], [1.348, 4.213, 6.742], [0.145, 6.731, 6.688], [2.636, 7.61, 1.874], [0.404, 9.796, 2.974], [4.218, 9.313, 4.166], [9.013, 9.016, 2.405], [7.891, 3.602, 2.652], [4.584, 6.658, 0.061], [1.179, 1.748, 10.3], [10.4, 3.37, 3.538], [4.971, 2.477, 0.193], [9.434, 5.55, 1.946], [5.262, 3.967, 8.624], [9.988, 8.423, 4.823], [10.191, 3.237, 1.03], [1.027, 5.583, 2.145], [3.188, 5.845, 3.901], [5.11, 3.975, 2.397], [3.349, 2.11, 2.376], [5.632, 3.27, 5.998], [2.103, 4.495, 9.662], [2.038, 1.441, 5.484], [10.351, 2.599, 6.558], [8.292, 0.529, 9.683], [5.529, 1.187, 9.461], [7.549, 4.999, 10.928], [7.9, 1.187, 4.508], [11.33, 5.857, 9.081], [4.862, 1.081, 4.498], [2.201, 10.709, 6.487], [1.852, 10.793, 9.788], [6.305, 6.941, 3.597], [9.405, 5.246, 5.061], [6.611, 8.281, 6.686], [10.905, 11.552, 9.622], [0.991, 7.269, 4.053], [1.374, 3.393, 3.912], [7.669, 2.109, 7.499], [3.466, 1.117, 7.728], [0.134, 7.868, 0.248], [7.722, 10.727, 6.628], [0.86, 0.901, 7.881], [10.621, 11.153, 5.71], [7.51, 1.349, 0.466], [4.531, 9.306, 11.016], [8.52, 10.236, 0.104], [6.983, 8.163, 0.907]], "Si": [[5.51, 4.484, 7.101], [0.823, 0.378, 9.506], [6.927, 9.622, 7.544], [9.455, 3.931, 2.345], [7.857, 9.455, 1.372], [4.13, 3.153, 1.388], [2.067, 6.58, 3.011], [2.18, 0.66, 6.88], [11.52, 11.162, 2.26], [4.352, 7.753, 10.52], [10.782, 6.971, 7.98]]}}, "run_times": ["melt and quench on the learned potential PET-MAD-S 1.6 (with VASP's single points, to correct its pressure), 6 runs (100 to 103 atoms): 6,349 to 14,129 s each on 4 vCPUs (AMD EPYC).", "r²SCAN+rVV10 relaxation in VASP, 6 runs (100 to 103 atoms): 505 to 1,500 s each on 16 vCPUs (AMD EPYC, Intel Xeon).", "r²SCAN response to a field in VASP, 4 runs (103 atoms): 2,333 to 4,733 s each on 16 vCPUs (AMD EPYC, Intel Xeon).", "r²SCAN+rVV10 force constants in VASP, 4 runs (103 atoms): 1,348 to 2,508 s each on 16 vCPUs (AMD EPYC, Intel Xeon).", "r²SCAN+rVV10 elastic constants in VASP, 6 runs (100 to 103 atoms): 2,113 to 3,126 s each on 16 vCPUs (AMD EPYC, Intel Xeon).", "HSE06 levels in VASP, 4 runs (103 atoms): 415 to 535 s each on 16 vCPUs (AMD EPYC, Intel Xeon).", "r²SCAN optical spectrum in VASP, 4 runs (103 atoms): 1,328 to 1,930 s each on 16 vCPUs (AMD EPYC)."]}